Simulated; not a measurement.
{"formula": "Ba2CmO4", "space_group": "Pbam", "property": "electric field gradients and quadrupole couplings", "method": {"name": "r²SCAN", "program": "dft", "known_error": "In our tests on 74 crystals, none a known magnet or with a U, 83 quadrupole couplings lay typically 10% from the measured ones, but small ones can be far off, and in four salts with nearly degenerate d orbitals Fe's Mössbauer splittings were mostly 1.6 to 3 times too large."}, "notes": ["The gradients are for atoms at rest. Vzz is the tensor's principal value of largest size. A coupling is the size of eQVzz/h, for the isotope's tabulated quadrupole moment Q (Stone, IAEA, INDC(NDS)-0833, 2021). A site's number counts its element's sites in the structure's order.", "Spin–orbit coupling is left out, which can move the gradients at and beside Cm. In our tests it moved some heavy elements' by next to nothing, and Bi's in Bi₂Se₃ by over half.", "The gradients are those of the magnetic state, whose order, uneven filling of the orbitals or slight distortion can give a site a gradient or an asymmetry that the structure's symmetry forbids. Where it makes a site's atoms differ, the largest is given. An NQR line leaves out the hyperfine field of that order, which would split it.", "The remaining notes are on the crystal's structure and ground state.", "Nearly all the compounds of Cm from which the hull is built are copies of like elements' compounds, so a missing competing phase is likelier than usual.", "A partly filled 5f shell has several states in r²SCAN, and a calculation can end in one that is up to 0.1 eV per atom above the lowest, with another gap and another ranking of the magnetic orders.", "The ground state's moments on curium are the spins alone, without the orbital moments that spin–orbit coupling brings. The real moments on curium, and their order, may be quite different, or they may vanish.", "r²SCAN puts the filled 5f levels of curium too high and the empty ones too low, so the real gap may be much wider than r²SCAN's, as it was by 1.5 to 2 eV in our tests of three dioxides.", "r²SCAN can choose the wrong magnetic order, or give one to a crystal that really has none."], "caution": "Some of these results are doubtful; see the notes after them.", "values": {"sites": {"Ba": {"Vzz_1e21_V_per_m2": -12.6, "asymmetry": 0.65, "isotope": "137Ba", "quadrupole_coupling_size_MHz": 72.0, "highest_NQR_line_MHz": 38.4}, "Cm": {"Vzz_1e21_V_per_m2": null}, "O1": {"Vzz_1e21_V_per_m2": -1.76, "asymmetry": 0.37, "Vzz_axis": "towards a neighbouring Ba", "isotope": "17O", "quadrupole_coupling_size_MHz": 1.09, "highest_NQR_line_MHz": 0.319}, "O2": {"Vzz_1e21_V_per_m2": 5.66, "asymmetry": 0.27, "Vzz_axis": "towards a neighbouring Cm", "isotope": "17O", "quadrupole_coupling_size_MHz": 3.5, "highest_NQR_line_MHz": 1.04}}}, "structure": {"cell": {"a": 6.491, "b": 10.661, "c": 3.711}, "sites": [["Ba", "4g", 0.0654, 0.3247, 0], ["Cm", "2b", 0, 0, 0.5], ["O", "4g", 0.2191, 0.0472, 0], ["O", "4h", 0.1291, 0.8193, 0.5]], "relaxed_in": "r²SCAN", "starting_structure": "a guess, made by putting other elements into another crystal's structure, with its cell estimated from like compounds, by learned potentials and a fit to DFT's volumes"}, "ground_state": {"method": "r²SCAN", "program": "dft", "energy_above_hull_meV_per_atom": 20, "magnetic_order": "antiferromagnetic"}, "notes_on_the_results": {"notes": ["In 10²¹ V/m², Vzz comes out as +33.3 (asymmetry 0.90) at Cm. That isn't given as a value, since the f shell may be partly filled, and this calculation can't be relied on for which of its orbitals are filled.", "By Löwdin's projections, O1's p orbital along the axis of Vzz holds 1.66 electrons, and the two across it 1.64 each on average; O2's p orbital along the axis of Vzz holds 1.49 electrons, and the two across it 1.68 each on average. These counts move charge from anions to cations, so they compare only between sites with like neighbours, and to about 0.03 electron. In our tests an imbalance of under 0.2 electron followed the gradient poorly.", "Where the asymmetry is near 1, Vzz's sign and axis say little."]}, "run_times": {"this_property": ["r²SCAN single point with electric field gradients (28 atoms, 72 k-points, spin-polarised): 37 s on 16 vCPUs (Intel Xeon).", "r²SCAN single point (28 atoms, 72 k-points, spin-polarised): 50 s on 16 vCPUs (Intel Xeon).", "Together these used 23 vCPU-minutes."]}}